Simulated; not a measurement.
{"formula": "PdAsSe", "space_group": "P2_1/c", "property": "optical response and colour of a metal", "method": {"name": "r²SCAN", "program": "dft", "known_error": "In our tests on 21 metals, its reflectance near 633 nm missed the measured one by 4 percentage points in the median, but by 19 to 28 in copper, TiN and AuAl₂, and in an earlier test by 38 in VN."}, "notes": ["The spectrum is that of independent particles, without local fields or spin–orbit coupling. The free electrons' damping isn't calculated, but taken as 0.1 eV. The transitions between bands are smeared by 0.1 eV, and their lifetimes, which would smooth peaks and dips, are left out.", "A reflectance is a flat surface's at normal incidence, and the colour is that of its mirror reflection in daylight. They and ε are means over polarisations. The film is free-standing and has that mean ε, and the sunlight is AM1.5G. The sphere is far smaller than the wavelength, and a value for a range is a mean over photon energy.", "The lowest plasmon is taken as the first energy at which ε₁ rises through zero with an ε₂ under 2, or under 5 if that zero is sharp. The strongest peak of energy loss can lie far higher. Over 8 eV ε₁ often grazes zero, so the plasmon can be many eV wide, and another zero could have counted. Its energy hasn't been tested against measurement."], "caution": "The crystal's structure or ground state is in some doubt; see the notes after the results.", "structure": {"cell": {"a": 6.361, "b": 6.112, "c": 6.309, "beta": 102.69}, "sites": [["Pd", "4e", 0.244, 0.0072, 0.2516], ["As", "4e", 0.1422, 0.1203, 0.8571], ["Se", "4e", 0.3455, 0.6156, 0.1613]], "relaxed_in": "r²SCAN", "starting_structure": "a calculated one from the Alexandria database"}, "values": {"unscreened_plasma_energy_of_free_electrons_eV": 3.35, "least_unscreened_plasma_energy_over_polarisations_eV": 2.93, "polarisation_of_plasmon_and_onset": "in the direction in which the crystal conducts best", "lowest_plasmon_eV": 19.19, "interband_onset_eV": null, "reflectance_percent": {"450 nm": 52, "550 nm": 48, "633 nm": 48, "650 nm": 47}, "permittivity_at_633_nm": {"ε1": 5.1, "ε2": 18}, "interband_ε2": {"0.5 eV": 61, "0.75 eV": 38, "1 eV": 20, "1.25 eV": 18, "1.5 eV": 17, "2 eV": 18, "3 eV": 14, "5 eV": 5.5}, "colour_CIELAB": {"L*": 75, "a*": 0, "b*": -3, "C*": 3}, "sunlight_absorbed_by_an_opaque_piece_percent": 47, "daylight_through_a_10_nm_film_percent": 25, "width_of_hyperbolic_range_eV": 0.0, "absorption_of_a_small_sphere_in_water_um2_per_um3": {"400 to 700 nm": 14, "700 to 1350 nm": 7.1}, "mean_interband_ε2_from_800_to_2500_nm": 28}, "ground_state": {"method": "r²SCAN", "program": "dft", "energy_above_hull_meV_per_atom": 19, "magnetic_order": "none"}, "notes_on_the_results": {"notes": ["The free electrons' plasma energy is 3.35 eV (3.8 along b, 3.3 at 13° from a and 2.9 at 26° from c). The plasmon is given for light polarised in the direction in which the crystal conducts best. That polarisation's ε₁ first rises through zero at 1.31 eV, but with an ε₂ of 13 that is too damped to count as a plasmon. The lowest zero that is sharp, or has little loss, is the plasmon at 19.19 eV.", "Up to 8 eV, the mean ε₂ of the transitions between bands has a local peak of 6.2 at 7.7 eV. For light polarised in the direction in which the crystal conducts best, the ε₂ of the transitions between bands is already over 1 at 0.3 eV, the lowest energy that is looked at, so no onset is given. A clear window, in which it stays under 1 just above the plasmon, is looked for only where the plasmon lies under 5 eV.", "At 633 nm, depending on the polarisation, the reflectance runs from 43 to 53%, a contrast of 10 points.", "The absorption of a small sphere of it in water has no strong, clear peak between 0.5 and 5 eV, but rises to 78 μm² per μm³ by 5 eV. The sphere's plasmon needs ε₁ near −3.5 and a small ε₂.", "From 5.11 eV to 7.82 eV, ε₁ is negative for one polarisation and positive for another, and that is the widest of several such stretches. But to count as hyperbolic it has to be larger in size than ε₂ in both, and no such range is 0.05 eV wide. Within that stretch it comes nearest at 7.63 eV, where ε is −1.5 + 5.8i at 36° from c and 1.6 + 6.3i at 49° from a.", "The remaining notes are on the crystal's structure and ground state.", "The crystal lies 19 meV per atom above another structure of this formula, a measured one (COD 9012263) in space group P2_13."]}, "run_times": {"this_property": ["r²SCAN single point with independent-particle optics (12 atoms, 240 k-points, 120-point k-mesh for the optics, 189 bands, k·p interpolation between the k-points): 54 s on 16 vCPUs (Intel Xeon)."]}}